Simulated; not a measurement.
{"formula": "CaYAsS", "space_group": "R3m", "property": "electric field gradients and quadrupole couplings", "method": {"name": "r²SCAN", "program": "dft", "known_error": "In our tests on 74 crystals, 83 quadrupole couplings of various elements lay typically 10% from the measured ones, and within 25% four times in five, though small ones can be far off."}, "notes": ["The gradients are for atoms at rest. Vzz is the tensor's principal value of largest size. A coupling is the size of eQVzz/h, for the isotope's tabulated quadrupole moment Q (Stone, IAEA, INDC(NDS)-0833, 2021)."], "values": {"sites": {"Ca": {"Vzz_1e21_V_per_m2": 0.039, "asymmetry": 0.0, "isotope": "43Ca", "quadrupole_coupling_size_MHz": 0.039, "highest_NQR_line_MHz": 0.008}, "Y": {"Vzz_1e21_V_per_m2": 1.11, "asymmetry": 0.0}, "As": {"Vzz_1e21_V_per_m2": 2.03, "asymmetry": 0.0, "Vzz_axis": "along c", "isotope": "75As", "quadrupole_coupling_size_MHz": 15.3, "highest_NQR_line_MHz": 7.63}, "S": {"Vzz_1e21_V_per_m2": -1.3, "asymmetry": 0.0, "isotope": "33S", "quadrupole_coupling_size_MHz": 2.18, "highest_NQR_line_MHz": 1.09}}}, "structure": {"cell": {"a": 4.091, "c": 20.085}, "sites": [["Ca", "3a", 0, 0, 0], ["Y", "3a", 0, 0, 0.4978], ["As", "3a", 0, 0, 0.7533], ["S", "3a", 0, 0, 0.2468]], "relaxed_in": "r²SCAN", "starting_structure": "a calculated one from the Alexandria database"}, "ground_state": {"method": "r²SCAN", "program": "dft", "energy_above_hull_meV_per_atom": 86, "magnetic_order": "none"}, "notes_on_the_results": {"notes": ["By Löwdin's projections, As's p orbital along the axis of Vzz holds 1.40 electrons, and the two across it 1.40 each on average. These counts move charge from anions to cations, so they compare only between sites with like neighbours, and to about 0.03 electron. In our tests an imbalance of under 0.2 electron followed the gradient poorly.", "The remaining notes are on the crystal's structure and ground state.", "At its size, the gap in r²SCAN is typically 20 to 40% too narrow, by our tests, and can be under half the real one."]}, "run_times": {"this_property": ["r²SCAN single point with electric field gradients (4 atoms, 500 k-points): 7 s on 4 vCPUs (AMD EPYC).", "r²SCAN single point (4 atoms, 500 k-points): 11 s on 4 vCPUs (AMD EPYC).", "Together these used 72 vCPU-seconds."]}}